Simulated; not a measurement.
{"formula": "Ba2Al2O5", "space_group": "Imma", "property": "Seebeck coefficient against doping and temperature", "of": {"carriers": "electrons"}, "method": {"name": "Boltzmann equation at a constant relaxation time, on HSE06's bands with spin–orbit coupling, as our own script fitted them to its levels and r²SCAN's", "program": "The DFT code and BoltzTraP2 26.3.1", "known_error": "In our only tests with gaps over 1 eV in r²SCAN, on three oxides and TiCoSb, whose gaps reach 2.2 eV, it fell short of all 14 measured coefficients, typically by a third."}, "notes": ["BoltzTraP2 interpolated the bands from 116 k-points that symmetry leaves distinct, and misses further points near the edges by about 1 meV.", "Each mass is that of one parabolic band with as many electrons and the same conductivity or Seebeck coefficient.", "The values without an axis are for grains of all orientations side by side.", "While one sign of carrier conducts, the coefficient depends on how the relaxation time changes with energy, and not on its length. The second set of values has scattering in proportion to the density of states, which in doped crystals missed measurements by more, nearly always falling short, and sometimes had the wrong sign.", "The highest power factor is sought among the dopings of 10¹⁷ to 10²¹ per cm³ that give the coefficient the carriers' own sign, and leave the Fermi level within 0.5 eV of the gap.", "Doping only moves the Fermi level in the static crystal's bands, which is crude at 10²¹ per cm³. Phonon drag and polarons are left out, and whether the crystal can be so doped or so heated isn't calculated.", "The remaining notes are on the crystal's structure and ground state.", "The gap in r²SCAN is typically 20 to 30% too narrow, by our tests."], "caution": "Some of these results are doubtful; see the notes after them.", "values": {"net_doping_per_cm3": [1e+18, 1e+19, 1e+20, 1e+21], "seebeck_coefficient_microvolt_per_K": {"300 K": [-393, -204, -65, null], "600 K": [-485, -290, -119, null], "900 K": [-540, -343, -162, null]}, "seebeck_coefficient_with_scattering_by_density_of_states_microvolt_per_K": {"300 K": [-342, -159, -37, null], "600 K": [-431, -238, -76, null], "900 K": [-483, -287, -109, null]}, "seebeck_coefficient_by_axis_microvolt_per_K": {"a": {"300 K": [-393, -203, -64, null], "600 K": [-484, -289, -118, null], "900 K": [-539, -342, -161, null]}, "b": {"300 K": [-394, -204, -65, null], "600 K": [-485, -290, -119, null], "900 K": [-540, -343, -160, null]}, "c": {"300 K": [-394, -204, -65, null], "600 K": [-486, -291, -120, null], "900 K": [-542, -345, -164, null]}}, "conductivity_over_relaxation_time_1e18_per_ohm_m_s": {"300 K": [0.06, 0.59, 5.4, null], "600 K": [0.056, 0.56, 5.2, null], "900 K": [0.052, 0.52, 4.9, null]}, "conductivity_over_relaxation_time_by_axis_1e18_per_ohm_m_s": {"a": {"300 K": [0.05, 0.5, 4.5, null], "600 K": [0.047, 0.46, 4.3, null], "900 K": [0.044, 0.43, 4.0, null]}, "b": {"300 K": [0.071, 0.7, 6.4, null], "600 K": [0.067, 0.67, 6.2, null], "900 K": [0.063, 0.62, 5.8, null]}, "c": {"300 K": [0.057, 0.57, 5.2, null], "600 K": [0.054, 0.54, 5.0, null], "900 K": [0.051, 0.51, 4.8, null]}}, "fermi_level_above_the_conduction_band_bottom_eV": {"300 K": [-0.05, 0.02, 0.16, null], "600 K": [-0.16, -0.04, 0.14, null], "900 K": [-0.29, -0.11, 0.11, null]}, "conductivity_mass_in_electron_masses": {"300 K": [0.47, 0.48, 0.52, null], "600 K": [0.5, 0.51, 0.55, null], "900 K": [0.54, 0.54, 0.58, null]}, "seebeck_mass_in_electron_masses": {"300 K": [0.46, 0.46, 0.48, null], "600 K": [0.47, 0.47, 0.48, null], "900 K": [0.48, 0.48, 0.49, null]}, "highest_power_factor_over_relaxation_time_1e10_W_per_m_K2_s": {"300 K": 2.8, "600 K": 7.4, "900 K": 13}, "doping_at_that_power_factor_per_cm3": {"300 K": 3e+19, "600 K": 8e+19, "900 K": 1e+20}, "seebeck_coefficient_at_that_power_factor_microvolt_per_K": {"300 K": -135, "600 K": -136, "900 K": -143}, "gap_of_these_bands_eV": 4.17}, "structure": {"cell": {"a": 5.687, "b": 14.811, "c": 5.812}, "sites": [["Ba", "8h", 0, 0.1184, 0.5072], ["Al", "4a", 0, 0, 0], ["Al", "4e", 0, 0.25, 0.0748], ["O", "4c", 0.25, 0.25, 0.25], ["O", "8g", 0.25, 0.0063, 0.25], ["O", "8h", 0, 0.1399, 0.9576]], "relaxed_in": "r²SCAN", "starting_structure": "a guess, made by putting other elements into a known structure and scaling its cell"}, "ground_state": {"method": "r²SCAN", "program": "dft", "energy_above_hull_meV_per_atom": 141, "magnetic_order": "none"}, "notes_on_the_results": {"notes": ["The bands are r²SCAN's, corrected by a fit to HSE06's own levels at 37 k-points. Near the edges the fit misses a point that is left out of it by about 3 meV, on average.", "The bands have a gap of 4.17 eV, against a gap of 3.22 eV in r²SCAN with spin–orbit coupling.", "Within 0.3 eV of their bottom, the conduction bands have minima at Γ (one valley).", "A null Seebeck coefficient at one doping is where the Fermi level would lie over 0.5 eV beyond the gap, which wasn't calculated.", "The remaining notes are on the crystal's structure and ground state.", "The crystal's relaxation began in space group Ima2 with 18 atoms in the primitive cell, and ended within 0.03 Å of the higher symmetry of space group Imma."]}, "run_times": {"this_property": ["r²SCAN+SOC single point with band energies, 5 runs (18 atoms, 36 k-points): from 12 s (bands at 6 k-points) to 33 s (bands at 85 k-points) on 16 vCPUs (AMD EPYC), summing to 95 s.", "Gaussian-process model of a hybrid's correction to the bands, 3 runs: 1 to 2 s each on 4 vCPUs (AMD EPYC), summing to 4 s.", "HSE06+SOC single point with band energies, 2 runs (18 atoms, 16 k-points, light settings): 77 s (bands at 13 k-points) and 1.8 min (bands at 18 k-points) on 16 vCPUs (AMD EPYC).", "BoltzTraP2, band interpolation and Boltzmann transport (18 atoms, 12 bands, 116 irreducible k-points): 6 s on 4 vCPUs (AMD EPYC).", "BoltzTraP2, band interpolation and search for valleys (18 atoms, 12 bands, 116 irreducible k-points): 3 s on 4 vCPUs (AMD EPYC).", "Together these used 76 vCPU-minutes."]}}